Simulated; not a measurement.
{"formula": "BaCaSn", "space_group": "Pnma", "property": "lattice thermal conductivity", "of": {"temperature_K": 600}, "method": {"name": "the phonons' Boltzmann equation with three-phonon, four-phonon and isotope scattering, and wave-like tunnelling between branches, on forces from r²SCAN", "program": "The DFT code, phono3py 4.13 and FourPhonon 1.3, with our own scripts for the force constants", "known_error": "In our test of r²SCAN near 300 K on 44 crystals that are bonded in three dimensions, it lay typically 13% above single crystals' measured values and 50% above polycrystals', and one in ten was off by a factor of 2."}, "notes": ["The crystal is taken as perfectly ordered, and any mixing of its elements on one kind of site, as in a solid solution, would usually lower the conductivity, and greatly if their masses differ widely.", "The conductivity is a mean over directions, for the perfect lattice as it is at 0 K, whether or not that survives to this temperature.", "The force constants were fitted to the forces in 118 randomly displaced supercells, with Born charges found by perturbation theory with r²SCAN.", "The strongest bonds set the cubic forces' share, which says little of a loosely held atom.", "The carriers' medians are weighted by the heat that each mode carries, and that of the free path needn't be the product of the other two. These medians follow whichever modes still carry the heat, so more scattering can raise them.", "Branches are counted from the lowest at each wavevector.", "The phonons' mesh has 637 wavevectors, and a listed mode's share of the heat is that of all its equivalent wavevectors together. The modes nearest Γ also stand for the longer waves that the mesh misses, so their shares, and those of the lowest frequencies, depend on the mesh. The four-phonon rates are sampled at random, so the lifetime and share of a mode that is scattered mostly that way can be far off.", "Tunnelling between branches is in the conductivity, and is left out of the shares of the heat and of the medians.", "The grains' walls are taken to scatter every phonon. The values by axis within one grain have the bulk crystal's tunnelling.", "Wavevectors q are in the reciprocal axes of the conventional cell.", "The values leave out spin–orbit coupling."], "structure": {"cell": {"a": 8.898, "b": 5.318, "c": 9.674}, "sites": [["Ba", "4c", 0.0207, 0.25, 0.1818], ["Ca", "4c", 0.1441, 0.25, 0.5728], ["Sn", "4c", 0.2768, 0.25, 0.8929]], "relaxed_in": "r²SCAN", "starting_structure": "a calculated one from the Materials Project"}, "values": {"conductivity_W_per_m_K": 0.79, "conductivity_by_axis_W_per_m_K": {"a": 0.74, "b": 0.87, "c": 0.75}, "isotopically_pure_conductivity_W_per_m_K": 0.79, "conductivity_in_100_nm_grains_W_per_m_K": 0.65, "conductivity_by_axis_within_one_100_nm_grain_W_per_m_K": {"a": 0.61, "b": 0.73, "c": 0.62}, "frequency_below_which_heat_is_carried_in_100_nm_grains_cm-1": {"50%": 39, "90%": 75}, "percent_of_heat_by_the_lowest_three_branches_in_100_nm_grains": 68, "lattice_thermal_diffusivity_mm2_per_s": 0.73, "isochoric_heat_capacity_MJ_per_m3_K": 1.08, "heat_carriers": {"median_free_path_nm": 14, "median_speed_km_per_s": 1.8, "median_lifetime_ps": 7.1, "percent_of_heat_capacity_that_carries_half_the_heat": 1.2}, "frequency_below_which_heat_is_carried_cm-1": {"50%": 34, "90%": 70}, "percent_of_heat_by_frequency_cm-1": {"0 to 20": 23, "20 to 30": 18, "30 to 40": 21, "40 to 50": 14, "50 to 60": 9, "60 to 70": 6, "70 to 80": 4, "80 to 90": 3, "over 90": 3}, "percent_of_heat_by_branch": {"1": 24, "2": 20, "3": 29, "4": 4, "5": 3, "6": 2, "7 to 36": 18}, "modes_that_carry_the_most_heat": [{"branch": 3, "at": "q = (0, 0, 1/7)", "equivalent_wavevectors": 2, "frequency_cm-1": 16, "speed_km_per_s": 3.1, "lifetime_ps": 42, "percent_of_heat": 3.0}, {"branch": 3, "at": "q = (0, 1/13, 0)", "equivalent_wavevectors": 2, "frequency_cm-1": 17, "speed_km_per_s": 3.5, "lifetime_ps": 31, "percent_of_heat": 2.7}, {"branch": 3, "at": "q = (1/7, 0, 0)", "equivalent_wavevectors": 2, "frequency_cm-1": 19, "speed_km_per_s": 3.4, "lifetime_ps": 26, "percent_of_heat": 2.5}, {"branch": 3, "at": "q = (1/7, 0, 1/7)", "equivalent_wavevectors": 4, "frequency_cm-1": 25, "speed_km_per_s": 3.2, "lifetime_ps": 18, "percent_of_heat": 2.5}, {"branch": 3, "at": "q = (1/7, 1/13, 1/7)", "equivalent_wavevectors": 8, "frequency_cm-1": 31, "speed_km_per_s": 3.4, "lifetime_ps": 8.8, "percent_of_heat": 2.3}, {"branch": 3, "at": "q = (0, 1/13, 1/7)", "equivalent_wavevectors": 4, "frequency_cm-1": 26, "speed_km_per_s": 3.6, "lifetime_ps": 12, "percent_of_heat": 2.0}, {"branch": 3, "at": "q = (1/7, 1/13, 0)", "equivalent_wavevectors": 4, "frequency_cm-1": 26, "speed_km_per_s": 3.5, "lifetime_ps": 9.9, "percent_of_heat": 1.6}, {"branch": 1, "at": "q = (1/7, 1/13, 0)", "equivalent_wavevectors": 4, "frequency_cm-1": 15, "speed_km_per_s": 2.0, "lifetime_ps": 28, "percent_of_heat": 1.5}], "heat_capacity_weighted_anharmonic_linewidth_percent_of_frequency": 3.3, "cubic_forces_at_classical_thermal_displacements_percent_of_harmonic": 27, "four_phonon_percent_of_heat_carrying_phonons_scattering": 17, "tunnelling_percent_of_conductivity": 13}, "ground_state": {"method": "r²SCAN", "program": "dft", "energy_above_hull_meV_per_atom": 0, "magnetic_order": "none"}, "notes_on_the_results": {"notes": ["The conductivity would be 23% higher without four-phonon scattering, and 1% lower in the relaxation-time approximation.", "Our own correction for the longest sound waves, which phono3py's mesh samples poorly, gives 11% of the conductivity.", "Tunnelling isn't calculated again for the mean values without four-phonon scattering, with one isotope of each element and in grains, but is held at 0.10 W/(m K).", "By the fitted force constants, the lowest optical mode at Γ is 52 cm⁻¹, with 67% of its kinetic energy on Ba and 30% on Sn; and the lowest mode of the waves that double the cell, at q = (1/2, 0, 0), is 32 cm⁻¹, moving the atoms mostly along c, with 50% of its kinetic energy on Ba, 39% on Sn and 11% on Ca. Under 40 cm⁻¹ the fit can be off by tens of cm⁻¹, and can hide a weak instability.", "A separate calculation of its harmonic spectrum, by frozen waves, found no imaginary mode at its own wavevectors.", "The remaining notes are on the crystal's structure and ground state.", "At its size, the gap in r²SCAN is typically 20 to 40% too narrow, by our tests, and can be under half the real one."]}, "run_times": {"this_property": ["Drawing of randomly displaced supercells: 2 s on 4 vCPUs (Intel Xeon).", "r²SCAN single point, 120 runs: from 8 s (48 atoms, 3 k-points) to 44 s (60 atoms, 2×2×2 k-mesh) on 16 vCPUs, summing to 37 min.", "r²SCAN single point, 2 runs (36 atoms, 4 k-points): 17 s each on 4 vCPUs (AMD EPYC).", "r²SCAN DFPT permittivity and Born charges with their ground state (12 atoms, 90 k-points, 360-point k-mesh for the density and further k-points of its own for the field's response): 7.4 min on 16 vCPUs (AMD EPYC).", "phono3py and FourPhonon, phonon Boltzmann transport with three-phonon scattering and randomly sampled four-phonon processes, after a fit of force constants to given forces (12 atoms, 637 three-phonon q-points): 2.0 min on 16 vCPUs (AMD EPYC).", "Together these used 12 vCPU-hours."]}}